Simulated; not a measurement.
{"formula": "Cu3Al", "space_group": "R-3m", "property": "Bader charges", "method": {"name": "r²SCAN, with Bader's analysis of the density", "program": "our DFT code", "known_error": "In our tests on over 100 crystals, our DFT code's and VASP's mean charges of an element differed by 0.01 e in the median, and by about 0.3 e at most, in perchlorates, where our DFT code's match a calculation with all the electrons."}, "notes": ["A Bader charge is not an oxidation state: in a salt it's usually smaller, and in an alloy it also counts how the atoms share the space.", "Our own script averages the atoms' charges, and gives any maximum of the density on a bond between two like atoms of a non-metal or metalloid to those atoms.", "Electrons between the atoms, as in an electride, count as an atom's unless the density has a maximum there."], "structure": {"cell": {"a": 8.124, "c": 2.564}, "sites": [["Cu", "9d", 0.5, 0, 0.5], ["Al", "3b", 0, 0, 0.5]], "relaxed_in": "r²SCAN", "starting_structure": "a calculated one from the Alexandria database"}, "values": {"mean_charges_e": {"Cu": -0.4, "Al": 1.21}, "mean_basin_volumes_Å3": {"Cu": 13.3, "Al": 8.8}}, "ground_state": {"method": "r²SCAN", "program": "our DFT code", "energy_above_hull_meV_per_atom": 91, "magnetic_order": "none"}, "notes_on_the_results": {"notes": ["The remaining notes are on the crystal's structure and ground state.", "The crystal lies 91 meV per atom above another structure of this formula, one from the Materials Project in space group Pmmn."]}, "run_times": {"this_property": ["Our DFT code, r²SCAN single point with Bader charges (4 atoms, 4,394 k-points): 24 s on 4 vCPUs (AMD EPYC)."]}}